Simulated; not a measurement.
{"formula": "BiF3", "space_group": "Pnma", "property": "infrared spectrum", "method": {"name": "r²SCAN, from the harmonic vibrations at Γ and the Born charges", "program": "our DFT code", "known_error": "In our tests of r²SCAN on 200 measured infrared and Raman lines of 41 crystals, half of the frequencies were within 1.6% and nine in ten within 7%, soft ones worst, but no intensity was compared with a measurement."}, "notes": ["By symmetry, the optical modes are 7Ag + 5B1g + 7B2g + 5B3g, seen in Raman spectra alone; 6B1u + 4B2u + 6B3u, seen in infrared spectra alone; and 5Au, seen in neither.", "The lines are at their harmonic, transverse frequencies. Stability away from Γ wasn't calculated. Only some are described one by one, mostly the strongest. Intensities are areas, averaged over directions and for a mole of the formula as it's written. A relative one has the largest as 100, and is null where symmetry forbids the line. Brackets give the direction of the field that is absorbed. Only the main shares of the kinetic energy are given. A line with no motion named may still stretch bonds.", "The values leave out spin–orbit coupling.", "The remaining notes are on the crystal's structure and ground state.", "Without spin–orbit coupling, the gap in r²SCAN of a compound of Pb, Bi or Po can be far wider than the real one, as it is in PbTe and Bi₂Te₃.", "With spin–orbit coupling a gap in r²SCAN is usually too narrow, so it needn't be nearer the real one than the gap without."], "structure": {"cell": {"a": 6.552, "b": 7.051, "c": 4.814}, "sites": [["Bi", "4c", 0.1368, 0.25, 0.0355], ["F", "4c", 0.4635, 0.25, 0.876], ["F", "8d", 0.1641, 0.5594, 0.8593]], "relaxed_in": "r²SCAN", "starting_structure": "a calculated one from the Materials Project"}, "values": {"infrared_active_lines": 16, "strongest_line_cm-1": 95, "its_intensity_km_per_mol": 636, "total_intensity_km_per_mol": 1931, "highest_polar_longitudinal_frequency_cm-1": 475, "lines": [{"frequency_cm-1": 44, "symmetry": "Ag", "relative_intensity": null, "raman_active": true, "kinetic_energy": "Bi 99%"}, {"frequency_cm-1": 81, "symmetry": "B3u (∥ a)", "relative_intensity": 51, "raman_active": false, "kinetic_energy": "Bi 62%, F 38%"}, {"frequency_cm-1": 95, "symmetry": "B2u (∥ b)", "relative_intensity": 100, "raman_active": false, "kinetic_energy": "F 79%, Bi 21%", "motion": "stretches Bi–F"}, {"frequency_cm-1": 141, "symmetry": "B1u (∥ c)", "relative_intensity": 66, "raman_active": false, "kinetic_energy": "F 76%, Bi 24%", "motion": "stretches Bi–F"}, {"frequency_cm-1": 144, "symmetry": "B3u (∥ a)", "relative_intensity": 39, "raman_active": false, "kinetic_energy": "F 51%, Bi 49%"}, {"frequency_cm-1": 204, "symmetry": "B2u (∥ b)", "relative_intensity": 7, "raman_active": false, "kinetic_energy": "F 100%"}, {"frequency_cm-1": 222, "symmetry": "B1u (∥ c)", "relative_intensity": 6, "raman_active": false, "kinetic_energy": "F 98%"}, {"frequency_cm-1": 342, "symmetry": "B3u (∥ a)", "relative_intensity": 11, "raman_active": false, "kinetic_energy": "F 100%", "motion": "stretches Bi–F"}, {"frequency_cm-1": 415, "symmetry": "B1u (∥ c)", "relative_intensity": 10, "raman_active": false, "kinetic_energy": "F 99%", "motion": "stretches Bi–F"}, {"frequency_cm-1": 460, "symmetry": "B2g", "relative_intensity": null, "raman_active": true, "kinetic_energy": "F 99%", "motion": "stretches Bi–F"}], "all_absorbing_lines_cm-1": [81, 94, 95, 141, 144, 179, 183, 196, 204, 222, 247, 262, 323, 342, 415, 441], "their_relative_intensities": [51, 0, 100, 66, 39, 4, 2, 5, 7, 6, 3, 0, 0, 11, 10, 0]}, "ground_state": {"method": "r²SCAN", "program": "our DFT code", "energy_above_hull_meV_per_atom": 0, "magnetic_order": "none"}, "notes_on_the_results": {"notes": ["The Born charges, as means over directions and each element's atoms, are 4.86 for Bi and −1.62 for F.", "The remaining notes are on the crystal's structure and ground state.", "Only estimates put some other structures of this formula higher, so one may still be lower. They rest partly on stored DFT results in ABINIT's r²SCAN and our DFT code's r²SCAN+D4, shifted by a fit to the scale of our DFT code's r²SCAN, and partly on structures that a learned potential relaxed, and DFT didn't."]}, "run_times": {"this_property": ["Our DFT code, r²SCAN DFPT Γ-point phonons, permittivity and Born charges with their ground state (16 atoms, 48 k-points, 192-point k-mesh for the field's response in a reduced basis): 2.0 min on 16 vCPUs (AMD EPYC)."]}}